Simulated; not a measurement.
{"series": "Pt on In's site in different crystals, at a charge of +1, as a scatterer of heat", "what_changes": "the host, in order of its own conductivity", "about": "These values are gathered from the members' own records, and the series may have further members that aren't given here. A pair of members is compared in the methods that have both. The methods disagree on it if two put it in opposite orders, each by more than any stated margin, and it's otherwise too close to tell if one is within that margin. Signs are counted likewise. A percentage is null where the mean size is within the margin. Agreement between methods doesn't show that they're right.", "quantities": [{"quantity": "the thermal resistivity that 1e20 defects per cm³ add at 300 K, in m K/kW", "methods_and_checks": ["Each value is from VASP's force constants in that method, our T-matrix for one defect, and phono3py's Boltzmann equation, with our own sum over the three lowest branches. HSE06 and PBEsol take part of their force constants from r²SCAN, so the three aren't independent. Scattering by free carriers is left out, and for dopants that give them the measured added resistivity is typically four times r²SCAN's. For other impurities r²SCAN's is typically off by a factor of 1.6, either way. Both missed our pass mark of 1.5. Defects nearly always lower the conductivity, so the tally of signs says little here."], "members": [{"member": "In2O3", "note": "It's at 8a (0, 0, 0).", "r²SCAN": 5.05, "HSE06": 4.62, "PBEsol": 5.52}, {"member": "ordered InGaZnO4", "r²SCAN": 3.68, "HSE06": 3.71, "PBEsol": 4.07}], "agreement": {"all methods": {"on_each_member's_sign": {"agree": 2, "disagree": 0}, "on_each_pair's_order": {"agree": 1, "disagree": 0}}, "HSE06 against r²SCAN": {"on_each_member's_sign": {"agree": 2, "disagree": 0}, "on_each_pair's_order": {"agree": 1, "disagree": 0}, "mean_difference": -0.2, "mean_absolute_difference_as_percent_of_the_mean_size": 5.3, "mean_absolute_difference_in_changes_between_members_as_percent_of_their_mean_size": 33.6}, "PBEsol against r²SCAN": {"on_each_member's_sign": {"agree": 2, "disagree": 0}, "on_each_pair's_order": {"agree": 1, "disagree": 0}, "mean_difference": 0.43, "mean_absolute_difference_as_percent_of_the_mean_size": 9.9, "mean_absolute_difference_in_changes_between_members_as_percent_of_their_mean_size": 5.8}}}, {"quantity": "the fall in the conductivity, as a mean over directions, at 300 K with 1e20 defects per cm³, in per cent", "methods_and_checks": ["Each value is from VASP's force constants in that method, our T-matrix for one defect, and phono3py's Boltzmann equation, with our own sum over the three lowest branches. HSE06 and PBEsol take part of their force constants from r²SCAN, so the three aren't independent. Scattering by free carriers is left out, and for dopants that give them the measured added resistivity is typically four times r²SCAN's. For other impurities r²SCAN's is typically off by a factor of 1.6, either way. Both missed our pass mark of 1.5. Defects nearly always lower the conductivity, so the tally of signs says little here."], "members": [{"member": "In2O3", "note": "It's at 8a (0, 0, 0).", "r²SCAN": 6.1, "HSE06": 5.4, "PBEsol": 6.3}, {"member": "ordered InGaZnO4", "r²SCAN": 8.3, "HSE06": 8.6, "PBEsol": 8.7}], "agreement": {"margin": 1.0, "all methods": {"on_each_member's_sign": {"agree": 2, "disagree": 0}, "on_each_pair's_order": {"agree": 1, "disagree": 0}}, "HSE06 against r²SCAN": {"on_each_member's_sign": {"agree": 2, "disagree": 0}, "on_each_pair's_order": {"agree": 1, "disagree": 0}, "mean_difference": -0.2, "mean_absolute_difference_as_percent_of_the_mean_size": 6.9, "mean_absolute_difference_in_changes_between_members_as_percent_of_their_mean_size": 45.5}, "PBEsol against r²SCAN": {"on_each_member's_sign": {"agree": 2, "disagree": 0}, "on_each_pair's_order": {"agree": 1, "disagree": 0}, "mean_difference": 0.3, "mean_absolute_difference_as_percent_of_the_mean_size": 4.2, "mean_absolute_difference_in_changes_between_members_as_percent_of_their_mean_size": 9.1}}}, {"quantity": "the guest's mean stiffness against being moved alone, as a change in per cent from that of the atom that it replaces", "methods_and_checks": ["Each value is from VASP's force constants in that method, our T-matrix for one defect, and phono3py's Boltzmann equation, with our own sum over the three lowest branches. HSE06 and PBEsol take part of their force constants from r²SCAN, so the three aren't independent. Scattering by free carriers is left out, and for dopants that give them the measured added resistivity is typically four times r²SCAN's. For other impurities r²SCAN's is typically off by a factor of 1.6, either way. Both missed our pass mark of 1.5."], "members": [{"member": "In2O3", "note": "It's at 8a (0, 0, 0).", "r²SCAN": 141.0, "HSE06": 158.0, "PBEsol": 159.0}, {"member": "ordered InGaZnO4", "r²SCAN": 147.0, "HSE06": 163.0, "PBEsol": 166.0}], "agreement": {"margin": 2.0, "all methods": {"on_each_member's_sign": {"agree": 2, "disagree": 0}, "on_each_pair's_order": {"agree": 1, "disagree": 0}}, "HSE06 against r²SCAN": {"on_each_member's_sign": {"agree": 2, "disagree": 0}, "on_each_pair's_order": {"agree": 1, "disagree": 0}, "mean_difference": 16.5, "mean_absolute_difference_as_percent_of_the_mean_size": 11.5, "mean_absolute_difference_in_changes_between_members_as_percent_of_their_mean_size": 16.7}, "PBEsol against r²SCAN": {"on_each_member's_sign": {"agree": 2, "disagree": 0}, "on_each_pair's_order": {"agree": 1, "disagree": 0}, "mean_difference": 18.5, "mean_absolute_difference_as_percent_of_the_mean_size": 12.8, "mean_absolute_difference_in_changes_between_members_as_percent_of_their_mean_size": 16.7}}}]}